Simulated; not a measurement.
{"formula": "YPd6Sn4", "space_group": "P-6m2", "property": "Mössbauer parameters", "of": {"nucleus": "119Sn"}, "method": {"name": "r²SCAN", "program": "dft", "known_error": "In our tests its isomer shifts missed 27 measured ones by 0.12 mm/s on average, and its splittings were typically a quarter off, and too large for tin(II)."}, "notes": ["The parameters are for atoms at rest. Velocities are for the γ ray of 23.87 keV. The splitting has the sign of eQVzz, for the excited level's tabulated quadrupole moment Q of −132 mb (Stone, IAEA, INDC(NDS)-0833, 2021). A site's number counts its element's sites in the structure's order.", "The isomer shift is against CaSnO₃ or SnO₂, from the density at the nucleus by a straight line that is fitted to the measured shifts of 27 sites. How well it ranks similar crystals hasn't been tested.", "Spin–orbit coupling is left out, which can move the gradients at and beside Sn. In our tests it moved some heavy elements' by next to nothing, and Bi's in Bi₂Se₃ by over half."], "values": {"sites": {"Sn1": {"isomer_shift_mm_per_s": 1.64, "quadrupole_splitting_mm_per_s": 0.45, "Vzz_1e21_V_per_m2": -5.44, "asymmetry": 0, "Vzz_axis": "along c"}, "Sn2": {"isomer_shift_mm_per_s": 1.7, "quadrupole_splitting_mm_per_s": -0.9, "Vzz_1e21_V_per_m2": 10.3, "asymmetry": 0.57, "Vzz_axis": "at right angles to c"}}, "mean_isomer_shift_mm_per_s": 1.69}, "structure": {"cell": {"a": 7.672, "c": 4.113}, "sites": [["Y", "1a", 0, 0, 0], ["Pd", "3j", 0.5368, 0.4632, 0], ["Pd", "3k", 0.2014, 0.7986, 0.5], ["Sn", "1c", "1/3", "2/3", 0], ["Sn", "3k", 0.8101, 0.1899, 0.5]], "relaxed_in": "r²SCAN", "starting_structure": "a guess, made by putting other elements into a known structure and scaling its cell"}, "ground_state": {"method": "r²SCAN", "program": "dft", "energy_above_hull_meV_per_atom": 45, "magnetic_order": "none"}, "notes_on_the_results": {"notes": ["By Löwdin's projections, Sn1's valence shell holds 1.40 s and 2.76 p electrons, of which the p orbital along the axis of Vzz holds 0.96 electrons, and the two across it 0.90 each on average; Sn2's valence shell holds 1.37 s and 2.83 p electrons, of which the p orbital along the axis of Vzz holds 0.87 electrons, and the two across it 0.98 each on average. These counts move charge from anions to cations, so they compare only between sites with like neighbours, and to about 0.03 electron. In our tests an imbalance of under 0.2 electron followed the gradient poorly. In a few test crystals an s electron was worth about +3.6 mm/s of shift, and a p electron −0.4."]}, "run_times": {"this_property": ["r²SCAN single point with electric field gradients (11 atoms, 1,296 k-points): 18 s on 16 vCPUs (AMD EPYC).", "r²SCAN single point with electric field gradients (11 atoms, 588 k-points): 49 s on 4 vCPUs (Intel Xeon).", "r²SCAN single point (11 atoms, 588 k-points): 69 s on 4 vCPUs (Intel Xeon).", "Together these used 13 vCPU-minutes."]}}